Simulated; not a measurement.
{"formula": "Sr2RuN2", "space_group": "C2/m", "property": "magnetic ground state among collinear orders", "method": {"name": "r²SCAN", "program": "dft", "known_error": "On metals with no moment on V to Ni or in an f shell in our tests, it told rightly whether a magnet has a net moment or is an antiferromagnet in 4 of 7, gave moments to 7 of 18 that have no magnetic order, and made weak magnets' moments several times too large. Its competing phases and elements may have used any of our builds. Put on one zero, their energies agreed within 0.13 meV per atom in nine of ten, but about one magnetic run in fifty ended in another state."}, "notes": ["The moments are spins alone, and a site's is that within a sphere whose radius is about 0.4 of its atom's shortest bond.", "A label such as N1 counts that element's sites, in the structure's order.", "r²SCAN can give a metal moments that are too large, or that the real one lacks, and can choose the wrong order."], "caution": "Some of these results are doubtful; see the notes after them.", "values": {"magnetic_order": "antiferromagnetic", "kind_of_order_is_decided_in_this_method": true, "net_moment_μB_per_formula_unit": 0.0, "site_moments_μB": {"Ru": [0.75, -0.75], "N1": [0.2, -0.2], "N2": [0.2, -0.2]}, "list_of_orders": [{"order": "the ground state's order (spins opposed in none of the Ru–Ru pairs at 2.61 Å, all at 4.78 Å, all at 5.22 Å, all at 6.95 Å and none at 7.00 Å)", "energy_meV_per_magnetic_atom": -20}, {"order": "spins opposed in none of the Ru–Ru pairs at 2.61 Å, half at 4.78 Å, half at 5.22 Å, half at 6.95 Å and none at 7.00 Å", "energy_meV_per_magnetic_atom": -15.8}, {"order": "spins opposed in none of the Ru–Ru pairs at 2.61 Å, none at 4.78 Å, all at 5.22 Å, all at 6.95 Å and all at 7.00 Å", "energy_meV_per_magnetic_atom": -10.5}, {"order": "spins opposed in none of the Ru–Ru pairs at 2.61 Å, half at 4.78 Å, half at 5.22 Å, half at 6.95 Å and all at 7.00 Å", "energy_meV_per_magnetic_atom": -10.1}, {"order": "parallel spins", "energy_meV_per_magnetic_atom": 0}, {"order": "spins opposed in all of the Ru–Ru pairs at 2.61 Å, all at 4.78 Å, none at 5.22 Å, all at 6.95 Å and all at 7.00 Å (0.5 μB on Ru)", "energy_meV_per_magnetic_atom": 50}]}, "structure": {"cell": {"a": 11.534, "b": 5.309, "c": 7.034, "beta": 120.79}, "sites": [["Sr", "4i", 0.038, 0, 0.2797], ["Sr", "4i", 0.3172, 0, 0.8846], ["Ru", "4i", 0.3691, 0, 0.3729], ["N", "4i", 0.1888, 0, 0.1185], ["N", "4i", 0.4885, 0, 0.7042]], "relaxed_in": "r²SCAN", "starting_structure": "a calculated one from the Alexandria database"}, "ground_state": {"method": "r²SCAN", "program": "dft", "energy_above_hull_meV_per_atom": 77}, "notes_on_the_results": {"notes": ["By their coarse meshes of k-points, the list's energies can be several meV off.", "Another structure of this formula, one from the Materials Project in space group I4/mmm, lies 15 meV per atom below the crystal.", "Spins are parallel out to 2.61 Å, and opposed in all of the Ru–Ru pairs at 4.78 Å and in all at 5.23 Å. The spins form alternating (1 0 −1) layers, 3.5 Å apart.", "This is the lowest state found from 13 collinear starts. The list's distances and energies, per Ru, are from rougher runs with fewer k-points, on the structure relaxed from parallel spins. With the two compared states relaxed and with the full k-points, this state lies 24 meV per Ru below parallel spins. The list leaves out further states, from −9.5 up.", "The ground state's bands, in r²SCAN, touch or overlap only slightly, and that functional can close a real gap.", "The ground state leaves out spin–orbit coupling, which is strong on Ru, and can change or remove the moments, and with them the order and any gap."]}}